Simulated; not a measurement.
{"material": "amorphous Zr₀.₈Sr₀.₂O₁.₈ on monolayer MoS₂", "family": "amorphous insulators on monolayer channels", "design": {"channel": "MoS2", "host": "Zr", "guest": "Sr", "share": 0.2, "nitrogen": 0}, "what": "one cell of amorphous Zr₀.₈Sr₀.₂O₁.₈", "formula": "Sr7Zr28O63", "method": "Quenched from the melt with the learned potential PET-MAD, which also gave the vibrations, and relaxed with its cell in r²SCAN (our DFT code). The gap with vibrations is from one snapshot, so its difference from the gap at rest is noisy. A gap is at Γ. It passes over one filled level for every 20 anions, and up to as many empty ones that are spread over fewer than ten atoms. The optical permittivity is from r²SCAN in VASP.", "check_against_measurements": {"summary": "This method failed its check, against 20 barriers for holes by photoemission on MoS₂ and WS₂ of one or more layers. A change of insulator was 1.31 eV off (root mean square), where 0.5 was allowed and predicting no change gives 1.28. The values were 1.0 eV off, and the worst, one each of TiO₂ and ZnO, 2.5 eV. Three changes of channel on silica were 0.95 eV off, against 0.57. Six conduction edges by internal photoemission were from 0.4 eV too low to 1.4 eV too high. These figures are from before hydrogen was tethered to the anions in the melt. The channel's gap, which the barrier for electrons subtracts, is unchecked, as are the density, the permittivity and the bonds.", "properties": {}}, "caveats": ["By our own rule, a cell is partly crystallised if its cations' strongest Bragg peak is over half a perfect crystal's. Glassy ones have 0.15 to 0.4 of it, and some lie between.", "The hybrid's gaps of these glasses can miss those of real films by about 2 eV either way. Silica's is 9.9 eV against a measured 8.9 (Afanas'ev and Stesmans, 2000)."], "quench_ps": 14.1, "partly_crystallised": false, "density_g_cm3": 4.865, "optical_permittivity_zz": 3.972, "gap_ev": {"r2scan": 4.138, "hse06": 5.186, "dielectric_dependent_pbe0": 5.97, "dielectric_dependent_pbe0_with_vibrations": 5.762}, "cations": {"Sr": {"anions_around": 6.571, "median_bond_angstrom": 2.571}, "Zr": {"anions_around": 5.929, "median_bond_angstrom": 2.108}}, "largest_force_left_ev_angstrom": 0.031, "structure_from_learned_potential": {"lattice_angstrom": [[11.272, 0.0, 0.0], [0.0, 11.272, 0.0], [0.0, 0.0, 11.272]], "sites_fractional": [["O", 0.6369, 0.8651, 0.1504], ["Zr", 0.7713, 0.4691, 0.2898], ["Zr", 0.3086, 0.2521, 0.2379], ["Zr", 0.0242, 0.387, 0.038], ["O", 0.4137, 0.2482, 0.8574], ["O", 0.9497, 0.7505, 0.6689], ["O", 0.9989, 0.0256, 0.9166], ["Zr", 0.8122, 0.0292, 0.9659], ["Sr", 0.0786, 0.4447, 0.7365], ["Zr", 0.4598, 0.7242, 0.5328], ["O", 0.0614, 0.9933, 0.6641], ["O", 0.1641, 0.4669, 0.9363], ["Zr", 0.5869, 0.243, 0.1051], ["Zr", 0.4383, 0.6295, 0.8387], ["O", 0.7735, 0.6502, 0.8698], ["O", 0.5111, 0.894, 0.5131], ["O", 0.6971, 0.6346, 0.3143], ["O", 0.7635, 0.9262, 0.6316], ["Zr", 0.5675, 0.0055, 0.2587], ["O", 0.3267, 0.7065, 0.1473], ["Zr", 0.3265, 0.3734, 0.9478], ["Sr", 0.9439, 0.9155, 0.5068], ["O", 0.6899, 0.1493, 0.2353], ["O", 0.7655, 0.8766, 0.8912], ["O", 0.5181, 0.7612, 0.9351], ["Zr", 0.6444, 0.506, 0.6332], ["O", 0.4817, 0.5467, 0.5683], ["O", 0.662, 0.3446, 0.9769], ["O", 0.9314, 0.169, 0.5842], ["Zr", 0.3577, 0.4166, 0.6067], ["O", 0.8622, 0.3067, 0.342], ["O", 0.2545, 0.7333, 0.8961], ["Zr", 0.7951, 0.7723, 0.7267], ["O", 0.4225, 0.3419, 0.1049], ["O", 0.0905, 0.2323, 0.8317], ["O", 0.8339, 0.7279, 0.1219], ["Zr", 0.9771, 0.116, 0.75], ["O", 0.1642, 0.3378, 0.314], ["O", 0.0065, 0.3898, 0.5361], ["O", 0.334, 0.4735, 0.7728], ["O", 0.5254, 0.0792, 0.6883], ["Zr", 0.8425, 0.3113, 0.5326], ["O", 0.5114, 0.0983, 0.4134], ["O", 0.4105, 0.3363, 0.36], ["O", 0.581, 0.517, 0.8028], ["Sr", 0.2031, 0.8407, 0.7073], ["O", 0.3761, 0.5432, 0.9942], ["O", 0.4199, 0.6568, 0.3695], ["Sr", 0.4841, 0.5437, 0.1969], ["O", 0.273, 0.261, 0.6399], ["O", 0.6249, 0.3678, 0.2456], ["Zr", 0.0985, 0.4732, 0.4052], ["O", 0.9314, 0.5403, 0.3462], ["O", 0.992, 0.0662, 0.3342], ["O", 0.8125, 0.1265, 0.8166], ["O", 0.6494, 0.5849, 0.0623], ["O", 0.1755, 0.0092, 0.1088], ["O", 0.0903, 0.5266, 0.1336], ["Zr", 0.9787, 0.649, 0.205], ["O", 0.4181, 0.9039, 0.278], ["O", 0.9257, 0.4315, 0.9019], ["O", 0.7054, 0.9387, 0.3757], ["O", 0.2768, 0.1199, 0.3458], ["O", 0.2052, 0.2683, 0.057], ["Zr", 0.1464, 0.112, 0.9676], ["Zr", 0.3572, 0.1273, 0.7288], ["Zr", 0.2134, 0.6347, 0.0298], ["Zr", 0.5714, 0.2832, 0.4219], ["O", 0.6768, 0.6802, 0.619], ["Sr", 0.129, 0.1766, 0.4893], ["Zr", 0.7583, 0.489, 0.9567], ["O", 0.8619, 0.4748, 0.1224], ["Zr", 0.8759, 0.1577, 0.2373], ["O", 0.1772, 0.9026, 0.3404], ["Zr", 0.7558, 0.7953, 0.2751], ["O", 0.2999, 0.8031, 0.496], ["Sr", 0.3719, 0.9003, 0.0401], ["O", 0.4587, 0.1216, 0.1643], ["O", 0.0945, 0.7668, 0.1258], ["Zr", 0.0539, 0.9309, 0.2135], ["O", 0.6575, 0.107, 0.0046], ["O", 0.9343, 0.8036, 0.3138], ["O", 0.9572, 0.2263, 0.0944], ["O", 0.7033, 0.1833, 0.5136], ["O", 0.5233, 0.3285, 0.5908], ["O", 0.6995, 0.4253, 0.4618], ["Zr", 0.3482, 0.9793, 0.4345], ["O", 0.2741, 0.034, 0.8659], ["O", 0.1367, 0.6366, 0.3344], ["O", 0.2901, 0.0268, 0.5953], ["Zr", 0.6334, 0.0178, 0.5547], ["Zr", 0.2742, 0.7444, 0.3168], ["Sr", 0.6337, 0.2408, 0.7896], ["O", 0.7769, 0.3894, 0.6828], ["O", 0.3994, 0.7309, 0.7014], ["O", 0.8845, 0.996, 0.1375], ["O", 0.2166, 0.4983, 0.537], ["Zr", 0.6832, 0.7504, 0.0028]]}, "structure_after_r2scan": {"lattice_angstrom": [[11.253, 0.29, 0.201], [0.29, 11.546, -0.247], [0.201, -0.247, 10.985]], "sites_fractional": [["O", 0.6524, 0.8624, 0.1286], ["Zr", 0.7724, 0.4797, 0.3003], ["Zr", 0.3149, 0.2636, 0.2422], ["Zr", 0.0276, 0.3897, 0.0553], ["O", 0.4137, 0.245, 0.8532], ["O", 0.9362, 0.7455, 0.6382], ["O", 0.9923, 0.0318, 0.9275], ["Zr", 0.8084, 0.0062, 0.9674], ["Sr", 0.094, 0.4274, 0.7437], ["Zr", 0.4695, 0.7336, 0.5414], ["O", 0.05, 0.9833, 0.6757], ["O", 0.1625, 0.4636, 0.9469], ["Zr", 0.5938, 0.2639, 0.1091], ["Zr", 0.4236, 0.6242, 0.8229], ["O", 0.7719, 0.634, 0.8328], ["O", 0.5121, 0.8936, 0.4887], ["O", 0.6909, 0.6426, 0.3055], ["O", 0.7494, 0.9173, 0.6112], ["Zr", 0.5867, 0.0233, 0.2234], ["O", 0.3168, 0.7054, 0.1616], ["Zr", 0.3312, 0.3763, 0.949], ["Sr", 0.9468, 0.916, 0.5072], ["O", 0.6935, 0.1794, 0.2562], ["O", 0.7691, 0.8579, 0.8806], ["O", 0.5218, 0.7306, 0.9437], ["Zr", 0.6292, 0.5032, 0.6323], ["O", 0.4561, 0.5652, 0.6155], ["O", 0.6734, 0.3229, 0.9624], ["O", 0.933, 0.1722, 0.5937], ["Zr", 0.3554, 0.4149, 0.5885], ["O", 0.8751, 0.3075, 0.3503], ["O", 0.254, 0.7187, 0.8917], ["Zr", 0.7826, 0.7663, 0.7023], ["O", 0.4278, 0.3611, 0.1097], ["O", 0.0937, 0.22, 0.8334], ["O", 0.8385, 0.7166, 0.1163], ["Zr", 0.9702, 0.1135, 0.7607], ["O", 0.1638, 0.3458, 0.3281], ["O", 0.9995, 0.39, 0.5506], ["O", 0.3304, 0.4655, 0.7747], ["O", 0.5111, 0.0789, 0.6743], ["Zr", 0.8428, 0.3099, 0.5402], ["O", 0.5149, 0.106, 0.4045], ["O", 0.4073, 0.3387, 0.3896], ["O", 0.578, 0.5057, 0.8105], ["Sr", 0.2117, 0.8556, 0.7176], ["O", 0.3759, 0.5444, 0.9919], ["O", 0.42, 0.6456, 0.3837], ["Sr", 0.4969, 0.5654, 0.179], ["O", 0.269, 0.2747, 0.6389], ["O", 0.6236, 0.3868, 0.2495], ["Zr", 0.0848, 0.48, 0.4222], ["O", 0.9186, 0.5545, 0.3734], ["O", 0.9954, 0.0628, 0.3363], ["O", 0.7984, 0.1068, 0.8245], ["O", 0.6784, 0.5618, 0.0418], ["O", 0.1706, 0.9919, 0.0976], ["O", 0.1069, 0.5248, 0.1555], ["Zr", 0.9766, 0.6422, 0.2178], ["O", 0.4403, 0.9299, 0.2465], ["O", 0.9282, 0.4214, 0.9119], ["O", 0.7058, 0.9561, 0.3529], ["O", 0.2776, 0.1242, 0.3297], ["O", 0.2165, 0.2674, 0.0638], ["Zr", 0.1397, 0.1173, 0.9803], ["Zr", 0.3427, 0.1311, 0.7238], ["Zr", 0.2113, 0.6305, 0.0358], ["Zr", 0.5798, 0.2772, 0.4116], ["O", 0.6556, 0.675, 0.6004], ["Sr", 0.1289, 0.1847, 0.4839], ["Zr", 0.7507, 0.467, 0.8994], ["O", 0.8887, 0.4765, 0.154], ["Zr", 0.8844, 0.1588, 0.2415], ["O", 0.1899, 0.8967, 0.3275], ["Zr", 0.752, 0.7986, 0.2663], ["O", 0.3039, 0.8151, 0.5022], ["Sr", 0.3689, 0.8821, 0.0372], ["O", 0.4665, 0.1572, 0.174], ["O", 0.0843, 0.7551, 0.1212], ["Zr", 0.0536, 0.9211, 0.2078], ["O", 0.6583, 0.0876, 0.0482], ["O", 0.9275, 0.8072, 0.3115], ["O", 0.9824, 0.2234, 0.1036], ["O", 0.7021, 0.1857, 0.5237], ["O", 0.531, 0.347, 0.591], ["O", 0.7042, 0.4251, 0.4684], ["Zr", 0.3524, 0.9807, 0.4103], ["O", 0.2704, 0.0357, 0.8617], ["O", 0.1199, 0.6442, 0.3598], ["O", 0.2812, 0.0443, 0.5761], ["Zr", 0.6266, 0.0182, 0.5333], ["Zr", 0.2645, 0.7282, 0.3415], ["Sr", 0.6238, 0.2301, 0.7675], ["O", 0.7667, 0.3916, 0.7019], ["O", 0.4153, 0.7665, 0.7165], ["O", 0.8861, 0.9966, 0.1405], ["O", 0.2052, 0.5063, 0.5482], ["Zr", 0.6944, 0.7264, 0.9879]]}, "run_times": ["r²SCAN and HSE06 on the channel in our DFT code, 2 runs (3 to 12 atoms): 8 to 30 s each on 16 vCPUs (AMD EPYC, Intel Xeon).", "melt, quench and vibrations of the glass with PET-MAD, 6 runs (98 atoms): 1,783 to 4,442 s each on 4 vCPUs (AMD EPYC).", "r²SCAN relaxation of the glass in our DFT code, 6 runs (98 atoms): 86 to 854 s each on 16 vCPUs (AMD EPYC).", "levels of the glass in our DFT code, once with HSE06 and twice with dielectric-dependent PBE0, 6 runs (98 atoms): 192 to 297 s each on 16 vCPUs (AMD EPYC, Intel Xeon).", "melt and quench of the film with PET-MAD, 16 runs (124 atoms): 1,060 to 4,736 s each on 4 vCPUs (AMD EPYC, Intel Xeon).", "relaxation of the sheet on the film with PET-MAD and D3, 16 runs (160 atoms): 455 to 1,430 s each on 4 vCPUs (AMD EPYC, Intel Xeon).", "r²SCAN+rVV10 relaxation of the stack in our DFT code, 16 runs (160 atoms): 55 to 274 s each on 16 vCPUs (AMD EPYC, Intel Xeon)."]}